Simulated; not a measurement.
{"formula": "MnCo3Zn2", "space_group": "Cmmm", "property": "plasma frequency and Fermi velocity", "method": {"name": "r²SCAN", "program": "The DFT code and BoltzTraP2 26.3.1", "known_error": "In our tests on 28 metals, its plasma frequencies missed the measured ones by 13% in the median and were mostly too high, most of all in the magnets Fe and FeSn, at 1.7 and 2.6 times the measured."}, "notes": ["BoltzTraP2 interpolated the bands from 1672 irreducible k-points. The sums over the Fermi surface are at 300 K, without spin–orbit coupling. The plasma frequency is Drude's, unscreened. All electrons are taken to have one mean free path λ, which isn't calculated. Correlations that make electrons heavier are left out.", "These are the figures of the magnetic order that is given, and can change much with that order.", "The remaining notes are on the crystal's structure and ground state.", "r²SCAN puts the magnetic metals Cr, Fe and Co too low in energy beside many of their compounds, so one that has been made can seem unstable, most of all where that element is among its competing phases.", "r²SCAN can give a metal moments that are too large, or that the real one lacks, and can choose the wrong order."], "values": {"plasma_frequency_eV": 4.4, "rms_fermi_velocity_1e5_m_per_s": 3.62, "resistivity_times_mean_free_path_1e-16_ohm_m2": 12.3, "lowest_plasma_frequency_eV": 3.97, "highest_plasma_frequency_eV": 5.0, "resistivity_times_mean_free_path_along_best_axis_1e-16_ohm_m2": 9.93, "resistivity_times_mean_free_path_along_worst_axis_1e-16_ohm_m2": 14.1, "spin_polarisation_of_current_percent": 74}, "structure": {"cell": {"a": 4.141, "b": 12.408, "c": 5.54}, "sites": [["Mn", "4i", 0, 0.1651, 0], ["Co", "4k", 0, 0, 0.2589], ["Co", "8n", 0, 0.3325, 0.2482], ["Zn", "2b", 0.5, 0, 0], ["Zn", "2c", 0.5, 0, 0.5], ["Zn", "4j", 0, 0.1678, 0.5]], "relaxed_in": "r²SCAN", "starting_structure": "a calculated one from the Alexandria database"}, "ground_state": {"method": "r²SCAN", "program": "dft", "energy_above_hull_meV_per_atom": 139, "magnetic_order": "ferromagnetic"}, "notes_on_the_results": {"notes": ["The plasma frequency is 5.00 eV along a, 4.15 along c and 3.97 along b, with a root mean square of 4.40.", "The resistivity times λ is 9.93 × 10⁻¹⁶ Ω m² along a, 13.7 along c and 14.1 along b, with a harmonic mean of 12.3.", "The mean plasma frequency is 4.10 eV for the majority spin and 1.59 eV for the minority spin, which add in squares. In these sums the two spins have 0.19 and 0.48 states per eV and atom, with root-mean-square velocities of 6.33 and 1.55 × 10⁵ m/s. With one relaxation time, the current's spin polarisation is 74%, in favour of the majority spin."]}, "run_times": {"this_property": ["r²SCAN single point with band energies, 11 runs (12 atoms, 576 k-points, spin-polarised): from 24 s (bands at 418 k-points) to 80 s (bands at 320 k-points) on 16 vCPUs, summing to 9.0 min.", "BoltzTraP2, band interpolation and Boltzmann transport, 4 runs (12 atoms, 19 bands): from 20 s (240 irreducible k-points) to 50 s (1,672 irreducible k-points) on 4 vCPUs (Intel Xeon), summing to 2.1 min.", "Together these used 2.5 vCPU-hours."]}}